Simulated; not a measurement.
{"formula": "C22H26Cl2N6Pd", "space_group": "P-1", "property": "relaxed structure and formation energy", "method": {"name": "r²SCAN+rVV10", "program": "dft", "known_error": "On molecular and organic crystals with hydrogen in our tests, none with a Hubbard U, it put 14 formation energies 0.1 eV per atom below their measured enthalpies, and made volumes 5% too small, on average. Its competing phases and elements may have used any of our builds. Put on one zero, their energies agreed within 0.13 meV per atom in nine of ten, but about one magnetic run in fifty ended in another state."}, "notes": ["The hull is built from a list of measured and predicted phases of these elements, in the same method. Most of those were relaxed by a learned potential and then loosely by DFT, which in a few left the potential's cell as it was.", "In our tests the cohesive energies of 22 transition metals missed by 0.4 eV per atom on average, and a compound carries its elements' errors in proportion.", "The formation energy leaves out zero-point energy, which matters with so much hydrogen.", "The cohesive energy is relative to free atoms, and not to free molecules.", "An organic compound can lie far above the hull and still keep, since its bonds change only over high barriers.", "The groups are judged by their atoms' distances, and leave out bonds to metals.", "A label such as N1 counts that element's sites, in the structure's order.", "The formation energy is relative to N₂ molecules, H₂ molecules, fcc Pd (ferromagnetic in r²SCAN+rVV10, unlike the real metal; the moments lower that metal by about 10 meV per Pd atom), graphite and Cl₂ molecules.", "Our list of phases has no other structure of this formula, so none was compared.", "In a crystal of molecules, the gap in r²SCAN+rVV10 was typically 35 to 45% narrower than by G₀W₀ in our tests."], "structure": {"cell": {"a": 8.059, "b": 8.682, "c": 9.301, "alpha": 109.65, "beta": 115.56, "gamma": 89.36}, "sites": [["N", "2i", 0.2941, 0.2271, 0.3452], ["N", "2i", 0.3454, 0.1243, 0.5299], ["N", "2i", 0.3968, 0.2567, 0.5109], ["H", "2i", 0.0207, 0.3357, 0.4424], ["H", "2i", 0.0513, 0.7559, 0.0902], ["H", "2i", 0.1405, 0.5012, 0.9715], ["H", "2i", 0.1578, 0.9179, 0.6175], ["H", "2i", 0.1782, 0.549, 0.74], ["H", "2i", 0.1786, 0.3443, 0.1757], ["H", "2i", 0.3469, 0.4735, 0.3821], ["H", "2i", 0.3375, 0.161, 0.7615], ["H", "2i", 0.4007, 0.6673, 0.6762], ["H", "2i", 0.4288, 0.2057, 0.1159], ["H", "2i", 0.4563, -0.0021, 0.6982], ["H", "2i", 0.4392, 0.7932, 0.2236], ["H", "2i", 0.4755, 0.423, 0.1719], ["Pd", "1a", 0, 0, 0], ["C", "2i", 0.007, 0.3177, 0.5467], ["C", "2i", 0.0334, 0.7346, 0.1915], ["C", "2i", 0.0737, 0.4089, 0.8425], ["C", "2i", 0.0952, 0.4359, 0.7119], ["C", "2i", 0.098, 0.8278, 0.488], ["C", "2i", 0.1187, 0.8568, 0.3569], ["C", "2i", 0.1786, 0.0798, 0.254], ["C", "2i", 0.2125, 0.0118, 0.3792], ["C", "2i", 0.3152, 0.3533, 0.2798], ["C", "2i", 0.4299, 0.122, 0.7025], ["C", "2i", 0.4637, 0.3262, 0.2189], ["Cl", "2i", 0.2302, 0.8879, 0.9276]], "relaxed_in": "r²SCAN+rVV10", "before_relaxation": {"source": "a measured one from the Crystallography Open Database", "space_group": "P-1", "cell": {"a": 8.266, "b": 8.887, "c": 9.345, "alpha": 108.08, "beta": 115.55, "gamma": 91.73}, "sites": [["N", "2i", 0.296, 0.222, 0.341], ["N", "2i", 0.3451, 0.1221, 0.5268], ["N", "2i", 0.3992, 0.2525, 0.5065], ["H", "2i", 0.028, 0.328, 0.455], ["H", "2i", 0.065, 0.7494, 0.1119], ["H", "2i", 0.1122, 0.4918, 0.9415], ["H", "2i", 0.1421, 0.9146, 0.5976], ["H", "2i", 0.1608, 0.53, 0.7254], ["H", "2i", 0.2041, 0.3381, 0.1738], ["H", "2i", 0.3522, 0.4532, 0.3605], ["H", "2i", 0.3532, 0.1565, 0.754], ["H", "2i", 0.4152, 0.6689, 0.6827], ["H", "2i", 0.4369, 0.2155, 0.1309], ["H", "2i", 0.4466, 0.0103, 0.6962], ["H", "2i", 0.4494, 0.8075, 0.2335], ["H", "2i", 0.4809, 0.4055, 0.174], ["Pd", "1a", 0, 0, 0], ["C", "2i", 0.0111, 0.3115, 0.5437], ["C", "2i", 0.0441, 0.735, 0.1995], ["C", "2i", 0.0606, 0.4095, 0.8322], ["C", "2i", 0.0889, 0.4326, 0.7041], ["C", "2i", 0.0907, 0.8327, 0.488], ["C", "2i", 0.1178, 0.8575, 0.3584], ["C", "2i", 0.1791, 0.0773, 0.2524], ["C", "2i", 0.2118, 0.0119, 0.3785], ["C", "2i", 0.3205, 0.3447, 0.2727], ["C", "2i", 0.431, 0.1202, 0.7003], ["C", "2i", 0.4688, 0.3222, 0.219], ["Cl", "2i", 0.2214, 0.8873, 0.9291]]}}, "values": {"formation_energy_eV_per_atom": -0.05, "energy_above_hull_meV_per_atom": 235, "cohesive_energy_eV_per_atom": 4.72, "band_gap_eV": 2.9, "gap_is_direct": false, "least_direct_gap_eV": 2.94, "density_g_per_cm3": 1.68, "volume_Å3_per_atom": 9.58, "magnetic_order": "none", "covalent_groups_of_non_metals_per_formula_unit": {"C11H13N3": 2}, "dimensions_of_bonding": 0, "is_polar": false, "nearest_neighbours_Å": {"H–C": 1.08, "N–N": 1.32, "N–C": 1.36, "C–C": 1.39, "Pd–C": 2.03, "Pd–Cl": 2.33}, "neighbours": {"N1 and N2": "1 N at 1.32 to 1.33 Å and 2 C at 1.36 to 1.46 Å", "N3": "2 N at 1.32 and 1.33 Å (104° apart)", "H1, H2, H3, H4, H5, H6, H7, H8, H9, H10, H11, H12 and H13": "1 C at 1.08 to 1.09 Å", "Pd": "2 C at 2.03 Å (180° apart) and 2 Cl at 2.33 Å [PdC₂Cl₂ square]", "C1, C2, C3, C4 and C5": "1 H at 1.08 to 1.09 Å and 2 C at 1.39 to 1.40 Å (C–C–C 119 to 121°)", "C6": "3 C (2 at 1.40 and 1 at 1.46 Å)", "C7": "1 N at 1.36 Å, 1 C at 1.40 Å (N–C–C 103°) and 1 Pd at 2.03 Å", "C8": "1 N at 1.37 Å and 2 C at 1.40 and 1.46 Å", "C9": "2 H at 1.09 Å (108° apart), 1 N at 1.46 Å and 1 C at 1.52 Å (N–C–C 112°)", "C10": "3 H at 1.09 Å and 1 N at 1.46 Å", "C11": "3 H at 1.09 Å and 1 C at 1.52 Å", "Cl": "1 Pd at 2.33 Å"}, "lowest_mixture_of_other_formulas": [{"formula": "C", "share_of_atoms": 0.36}, {"formula": "NH3", "space_group": "P2_13", "share_of_atoms": 0.281, "formation_energy_eV_per_atom": -0.365, "structure_is_from": "the Materials Project"}, {"formula": "NH4Cl", "space_group": "P-43m", "share_of_atoms": 0.21, "formation_energy_eV_per_atom": -0.706, "structure_is_from": "the Materials Project"}, {"formula": "CH4", "space_group": "I-43m", "share_of_atoms": 0.132, "formation_energy_eV_per_atom": -0.258, "structure_is_from": "the Materials Project"}, {"formula": "Pd", "share_of_atoms": 0.018}], "energy_above_that_mixture_meV_per_atom": 235}, "measured": ["Measured at 100 K: a = 8.266 Å, b = 8.887 Å, c = 9.345 Å, α = 108.08°, β = 115.55° and γ = 91.73° (Poulain et al., Organometallics, 2011; COD 4064002). The relaxed volume is 5.5% smaller. In the measured cell, the relaxed fractional coordinates put every atom but H within 0.12 Å of its measured place, and every H within 0.27 Å. A measured place of H is often rough, above all where it was found with X-rays, which hardly see H and put it too near the atom that it is bonded to."], "notes_on_the_results": {"notes": ["DFT reaches this structure both by itself and after a learned potential has taken the relaxation's first steps. No distortion of lower symmetry was looked for, except any that an order of spins or orbitals brings, so the crystal may be unstable against one.", "Its volume ends 6% smaller than in the measured structure from which it began. The calculation leaves out thermal and zero-point expansion.", "The strongest bonds, judged by their lengths, form separate PdC₂₂N₆H₂₆Cl₂ groups, and the shortest contact between those is H–H at 2.28 Å. Between atoms other than H it is N–C at 3.22 Å.", "No moments survive from a start with parallel spins.", "The band gap is indirect, from the zone-boundary point k = (0.5, 0, 0) to a point near k = (0.1, −0.08, 0.24). The least direct gap lies at the zone-boundary point k = (0.5, 0, 0). Here k is in the reciprocal axes of the conventional cell."]}, "run_times": {"relaxation_and_ground_state": ["The learned potential PET-MAD, first guess at the structure, which DFT may not use (57 atoms): 35 s on 4 vCPUs (AMD EPYC).", "r²SCAN+rVV10 single point, 2 runs (57 atoms, spin-polarised): 17 s (3×3×3 k-mesh) and 25 s (18 k-points) on 16 vCPUs.", "r²SCAN+rVV10 relaxation, 5 runs (57 atoms): from 13 s (3×3×3 k-mesh, 2 steps) to 45 s (18 k-points, 14 steps) on 16 vCPUs (AMD EPYC), summing to 2.1 min.", "r²SCAN+rVV10 single point with band energies, 3 runs (57 atoms, 3×3×3 k-mesh): from 11 s (bands at 39 k-points) to 28 s (bands at 97 k-points) on 16 vCPUs (AMD EPYC), summing to 54 s.", "Together these used 62 vCPU-minutes."]}}